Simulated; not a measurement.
{"formula": "LiThAsO", "space_group": "P4/nmm", "property": "Bader charges", "method": {"name": "r²SCAN, with Bader's analysis of the density", "program": "our DFT code", "known_error": "In our tests on over 100 crystals, our DFT code's and VASP's mean charges of an element differed by 0.01 e in the median, and by about 0.3 e at most, in perchlorates, where our DFT code's match a calculation with all the electrons."}, "notes": ["A Bader charge is not an oxidation state: in a salt it's usually smaller, and in an alloy it also counts how the atoms share the space.", "Our own script averages the atoms' charges, and gives any maximum of the density on a bond between two like atoms of a non-metal or metalloid to those atoms.", "The values leave out spin–orbit coupling.", "The remaining notes are on the crystal's structure and ground state.", "With spin–orbit coupling a gap in r²SCAN is usually too narrow, so it needn't be nearer the real one than the gap without."], "structure": {"origin_choice": 2, "cell": {"a": 3.972, "c": 8.957}, "sites": [["Li", "2a", 0.75, 0.25, 0], ["Th", "2c", 0.25, 0.25, 0.3498], ["As", "2c", 0.25, 0.25, 0.8137], ["O", "2b", 0.75, 0.25, 0.5]], "relaxed_in": "r²SCAN", "starting_structure": "a calculated one from the Open Quantum Materials Database"}, "values": {"mean_charges_e": {"Li": 0.85, "Th": 2.45, "As": -1.93, "O": -1.37}, "mean_basin_volumes_Å3": {"Li": 3.5, "Th": 19.6, "As": 35.6, "O": 11.9}}, "ground_state": {"method": "r²SCAN", "program": "our DFT code", "energy_above_hull_meV_per_atom": 0, "magnetic_order": "none"}, "notes_on_the_results": {"notes": ["The remaining notes are on the crystal's structure and ground state.", "At its size, the gap in r²SCAN is typically 20 to 40% too narrow, by our tests, and can be under half the real one."]}, "run_times": {"this_property": ["Our DFT code, r²SCAN single point with Bader charges (8 atoms, 294 k-points): 14 s on 4 vCPUs (Intel Xeon)."]}}